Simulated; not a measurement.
{"formula": "CaTiGeO5", "space_group": "C2/c", "property": "electric field gradients and quadrupole couplings", "method": {"name": "r²SCAN", "program": "dft", "known_error": "In our tests on 74 crystals, 83 quadrupole couplings of various elements lay typically 10% from the measured ones, and within 25% four times in five, though small ones can be far off."}, "notes": ["The gradients are for atoms at rest. Vzz is the tensor's principal value of largest size. A coupling is the size of eQVzz/h, for the isotope's tabulated quadrupole moment Q (Stone, IAEA, INDC(NDS)-0833, 2021). A site's number counts its element's sites in the structure's order.", "The remaining notes are on the crystal's structure and ground state.", "In a wide-gap oxide of Ti, V, Nb, Ta, Mo or W, the gap in r²SCAN is typically 0 to 15% below the measured edge of absorption, by our tests."], "values": {"sites": {"Ca": {"Vzz_1e21_V_per_m2": 4.85, "asymmetry": 0.23, "isotope": "43Ca", "quadrupole_coupling_size_MHz": 4.79, "highest_NQR_line_MHz": 1.02}, "Ti": {"Vzz_1e21_V_per_m2": -7.8, "asymmetry": 0.39, "Vzz_axis": "towards a neighbouring O", "isotope": "49Ti", "quadrupole_coupling_size_MHz": 46.6, "highest_NQR_line_MHz": 9.82}, "Ge": {"Vzz_1e21_V_per_m2": 2.28, "asymmetry": 0.49, "isotope": "73Ge", "quadrupole_coupling_size_MHz": 10.8, "highest_NQR_line_MHz": 1.77}, "O1": {"Vzz_1e21_V_per_m2": -1.14, "asymmetry": 0.23, "isotope": "17O", "quadrupole_coupling_size_MHz": 0.706, "highest_NQR_line_MHz": 0.21}, "O2": {"Vzz_1e21_V_per_m2": 8.33, "asymmetry": 0.14, "isotope": "17O", "quadrupole_coupling_size_MHz": 5.16, "highest_NQR_line_MHz": 1.54}, "O3": {"Vzz_1e21_V_per_m2": 8.18, "asymmetry": 0.19, "isotope": "17O", "quadrupole_coupling_size_MHz": 5.07, "highest_NQR_line_MHz": 1.51}}}, "structure": {"cell": {"a": 6.668, "b": 8.882, "c": 7.132, "beta": 113.66}, "sites": [["Ca", "4e", 0, 0.3257, 0.25], ["Ti", "4a", 0, 0, 0], ["Ge", "4e", 0, 0.6815, 0.25], ["O", "4e", 0, 0.067, 0.25], ["O", "8f", 0.1056, 0.2087, 0.6066], ["O", "8f", 0.1901, 0.4423, 0.9212]], "relaxed_in": "r²SCAN", "starting_structure": "a calculated one from the Materials Project"}, "ground_state": {"method": "r²SCAN", "program": "dft", "energy_above_hull_meV_per_atom": 0, "magnetic_order": "none"}, "run_times": {"this_property": ["r²SCAN single point with electric field gradients (16 atoms, 245 k-points): 4 s on 16 vCPUs (AMD EPYC)."]}}